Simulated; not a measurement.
{"formula": "SrAg2CrF8", "space_group": "P2/m", "property": "electric field gradients and quadrupole couplings", "method": {"name": "r²SCAN+U (U = 1 eV on Cr)", "program": "dft", "known_error": "In our tests on 74 crystals, none a known magnet or with a U, 83 quadrupole couplings lay typically 10% from the measured ones, but small ones can be far off, and in four salts with nearly degenerate d orbitals Fe's Mössbauer splittings were mostly 1.6 to 3 times too large."}, "notes": ["The gradients are for atoms at rest. Vzz is the tensor's principal value of largest size. A coupling is the size of eQVzz/h, for the isotope's tabulated quadrupole moment Q (Stone, IAEA, INDC(NDS)-0833, 2021). A site's number counts its element's sites in the structure's order.", "The gradients are those of the magnetic state, whose order, uneven filling of the orbitals or slight distortion can give a site a gradient or an asymmetry that the structure's symmetry forbids. Where it makes a site's atoms differ, the largest is given. An NQR line leaves out the hyperfine field of that order, which would split it.", "The remaining notes are on the crystal's structure and ground state.", "r²SCAN+U can choose the wrong magnetic order, or give one to a crystal that really has none."], "caution": "Some of these results are doubtful; see the notes after them.", "values": {"sites": {"Ag": {"Vzz_1e21_V_per_m2": -8.21, "asymmetry": 0.69}, "Sr": {"Vzz_1e21_V_per_m2": 7.64, "asymmetry": 0.41, "isotope": "87Sr", "quadrupole_coupling_size_MHz": 56.3, "highest_NQR_line_MHz": 9.26}, "Cr": {"Vzz_1e21_V_per_m2": 1.39, "asymmetry": 0.17, "Vzz_axis": "along a", "isotope": "53Cr", "quadrupole_coupling_size_MHz": 5.03, "highest_NQR_line_MHz": 2.53}, "F1": {"Vzz_1e21_V_per_m2": 8.74, "asymmetry": 0.09}, "F2": {"Vzz_1e21_V_per_m2": -8.33, "asymmetry": 0.86}, "F3": {"Vzz_1e21_V_per_m2": 8.08, "asymmetry": 0.27}}}, "structure": {"cell": {"a": 4.473, "b": 7.099, "c": 5.353, "beta": 96.65}, "sites": [["Ag", "2i", 0, 0.2603, 0], ["Sr", "1g", 0.5, 0, 0.5], ["Cr", "1h", 0.5, 0.5, 0.5], ["F", "2m", 0.0156, 0, 0.2425], ["F", "2n", 0.1297, 0.5, 0.2826], ["F", "4o", 0.3945, 0.2987, 0.7114]], "relaxed_in": "r²SCAN+U (U = 1 eV on Cr)", "starting_structure": "a calculated one from the Alexandria database"}, "ground_state": {"method": "r²SCAN+U", "program": "dft", "energy_above_hull_meV_per_atom": 48, "magnetic_order": "ferrimagnetic", "kind_of_order_is_decided_in_this_method": false}, "notes_on_the_results": {"notes": ["By Löwdin's projections, Cr's d orbitals hold 4.03 electrons, and dxy + dx²−y² − (dxz + dyz)/2 − dz² is −0.04, with z along the axis of Vzz. These counts move charge from anions to cations, so they compare only between sites with like neighbours, and to about 0.03 electron. A positive imbalance makes Vzz more positive, but uneven p orbitals, which aren't counted, often outweigh it.", "At Ag, Sr, F1, F2 and F3, a coarser mesh of k-points may change the gradient by up to a quarter, or by 0.04 × 10²¹ V/m² where it is small.", "Where the asymmetry is near 1, Vzz's sign and axis say little.", "The remaining notes are on the crystal's structure and ground state.", "The magnetic order is undecided, since the lowest states are too close to rank with confidence.", "The electrons with a U may settle in several states, and this is the lowest that a search found in this cell.", "The crystal comes out as a metal with its U, which suits insulators: a U favours moments, and an order of charges or orbitals that would open a gap can be missed."]}, "run_times": {"this_property": ["r²SCAN+U single point with electric field gradients, 2 runs (12 atoms, spin-polarised): 57 s (540 k-points) and 95 s (1,092 k-points) on 16 vCPUs (AMD EPYC).", "r²SCAN+U single point (12 atoms, 560 k-points, spin-polarised): 70 s on 16 vCPUs (AMD EPYC).", "Together these used 59 vCPU-minutes."]}}